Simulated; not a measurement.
{"formula": "VCo6Ga5", "space_group": "Cmmm", "property": "relaxed structure and formation energy", "method": {"name": "r²SCAN", "program": "dft", "known_error": "On magnetic metals in our tests, it missed measured formation enthalpies by 0.08 eV per atom and volumes by 2% on average. Its competing phases and elements may have used any of our builds. Put on one zero, their energies agreed within 0.13 meV per atom in nine of ten, but about one magnetic run in fifty ended in another state."}, "notes": ["A learned potential took the relaxation's first steps, and DFT finished it. No distortion of lower symmetry was looked for, except any that an order of spins or orbitals brings, so the crystal may be unstable against one.", "The hull is built from a list of measured and predicted phases of these elements, in the same method. Most of those were relaxed by a learned potential and then loosely by DFT, which in a few left the potential's cell as it was.", "In our tests the cohesive energies of 22 transition metals missed by 0.4 eV per atom on average, and a compound carries its elements' errors in proportion.", "The states at the Fermi level are averaged over about 0.1 eV.", "A label such as Co1 counts that element's sites, in the structure's order.", "The formation energy is relative to bcc V, ferromagnetic fcc Co (lower in r²SCAN than its usual form) and α-Ga.", "Our list of phases has no other structure of this formula, so none was compared.", "r²SCAN puts the magnetic metals Cr, Fe and Co too low in energy beside many of their compounds, so one that has been made can seem unstable, most of all where that element is among its competing phases. In our tests, the formation energies of CoSb, Co₂P, Zr₂Co, HfCo₂, FeGe, FeSi and Cr₃Si lay about 0.1 to 0.2 eV per atom above measured ones, but those of Pt's alloys with Cr or Fe (CrPt₃, FePt, FePt₃ and Fe₃Pt) lay about as far below.", "r²SCAN can give a metal moments that are too large, or that the real one lacks, and can choose the wrong order."], "caution": "Some of these results are doubtful; see the notes after them.", "values": {"formation_energy_eV_per_atom": -0.222, "energy_above_hull_meV_per_atom": 10, "cohesive_energy_eV_per_atom": 4.16, "band_gap_eV": 0.0, "states_at_fermi_level_per_eV_per_atom": 0.35, "unenhanced_sommerfeld_coefficient_mJ_per_K2_per_mol_of_atoms": 0.83, "density_g_per_cm3": 8.89, "volume_Å3_per_atom": 11.73, "magnetic_order": "antiferromagnetic", "kind_of_order_is_decided_in_this_method": true, "net_moment_μB_per_formula_unit": 0.0, "dimensions_of_bonding": 3, "is_polar": false, "nearest_neighbours_Å": {"Co–Ga": 2.45, "V–Co": 2.46}, "neighbours": {"V": "8 Co (4 at 2.46 and 4 at 2.47 Å) and 6 Ga (4 at 2.83 and 2 at 2.90 Å)", "Co1": "6 Ga (2 at 2.45 and 4 at 2.49 Å), 2 V at 2.47 Å and 5 Co (4 at 2.83 and 1 at 2.85 Å)", "Co2": "1 V at 2.46 Å, 7 Ga (3 at 2.47, 2 at 2.49 and 2 at 2.50 Å) and 6 Co (2 at 2.83, 3 at 2.87 and 1 at 2.92 Å)", "Ga1": "8 Co (4 at 2.47 and 4 at 2.49 Å), 4 Ga at 2.85 Å and 2 V at 2.90 Å", "Ga2": "8 Co (2 at 2.45, 4 at 2.47 and 2 at 2.50 Å), 2 V at 2.83 Å and 4 Ga (2 at 2.88 and 2 at 2.90 Å)", "Ga3": "8 Co (6 at 2.49 and 2 at 2.50 Å) and 6 Ga (2 at 2.84, 2 at 2.85 and 2 at 2.90 Å)"}, "lowest_mixture_of_other_formulas": [{"formula": "CoGa", "space_group": "Pm-3m", "share_of_atoms": 0.667, "formation_energy_eV_per_atom": -0.189, "structure_is_from": "the Materials Project"}, {"formula": "Co2VGa", "space_group": "Fm-3m", "share_of_atoms": 0.333, "formation_energy_eV_per_atom": -0.318, "structure_is_from": "the Materials Project"}], "energy_above_that_mixture_meV_per_atom": 10}, "structure": {"cell": {"a": 4.029, "b": 12.066, "c": 5.79}, "sites": [["V", "2a", 0, 0, 0], ["Co", "4l", 0, 0.5, 0.2462], ["Co", "8n", 0, 0.1652, 0.2477], ["Ga", "2d", 0, 0, 0.5], ["Ga", "4i", 0, 0.3351, 0], ["Ga", "4j", 0, 0.3332, 0.5]], "relaxed_in": "r²SCAN", "before_relaxation": {"source": "a calculated one from the Alexandria database", "space_group": "Cmmm", "cell": {"a": 4.093, "b": 12.271, "c": 5.72}, "sites": [["V", "2a", 0, 0, 0], ["Co", "4l", 0, 0.5, 0.2472], ["Co", "8n", 0, 0.1651, 0.2482], ["Ga", "2d", 0, 0, 0.5], ["Ga", "4i", 0, 0.3355, 0], ["Ga", "4j", 0, 0.3334, 0.5]]}}, "notes_on_the_results": {"notes": ["The relaxed crystal is itself among the listed phases, one from Alexandria.", "In its magnetic order, a distortion strains the crystal by up to 1.8%, which is averaged out in the structure that is given."]}, "run_times": {"relaxation_and_ground_state": ["The learned potential PET-OMat, first guess at the structure, which DFT may not use (12 atoms): 12 s on 4 vCPUs (AMD EPYC).", "r²SCAN single point, 2 runs (12 atoms): 16 s (72 k-points, spin-polarised) and 17 s (320 k-points, light settings) on 4 vCPUs (AMD EPYC).", "r²SCAN single point, 37 runs (spin-polarised): from 10 s (12 atoms, 384 k-points, light settings) to 91 s (24 atoms, 192 k-points, light settings) on 16 vCPUs (AMD EPYC), summing to 18 min.", "r²SCAN relaxation, 4 runs (spin-polarised): from 19 s (12 atoms, 270 k-points, 5 steps) to 53 s (24 atoms, 150 k-points, 5 steps) on 16 vCPUs (AMD EPYC), summing to 2.4 min.", "r²SCAN single point, 5 runs (24 atoms, spin-polarised, light settings): from 2.7 min (160 k-points) to 6.8 min (192 k-points) on 16 vCPUs (AMD EPYC), summing to 22 min.", "r²SCAN single point with band energies (24 atoms, 288 k-points, bands at 256 k-points, spin-polarised): 2.1 min on 16 vCPUs (AMD EPYC).", "Together these used 12 vCPU-hours."]}}